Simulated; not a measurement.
{"formula": "SnS2", "space_group": "P-3m1", "property": "doping limits", "method": {"name": "r²SCAN+rVV10 supercells of the charged native defects, at one k-point, corrected for their size, and set against HSE06's band edges, with the energies of some that come near setting a limit from a larger supercell of 108 atoms", "program": "VASP 6.6.1, with our DFT code for the band edges and the permittivity, and pydefect 0.10.1 for the correction", "known_error": "Where two crystals' limits differed by 0.75 eV or more, the one with the lower value had reached the higher measured carrier density in 26 of 26 p-type pairs, mostly against three oxides, and 36 of 47 n-type ones, and in wide gaps the limits can be too hopeful by 0.7 eV or more."}, "notes": ["The limits are from vacancies of Sn and S; interstitial Sn and S; the antisites S on Sn and Sn on S. Net charges are in brackets, with any spin. With its electrons paired, each is taken at its usual charges. Unpaired electrons are tried where one of those states has a level for them. A listed state needn't be the defect's stable one anywhere in the gap, and at a high charge may include carriers that the host traps beside it. The supercell has 54 atoms, and its images lie 11.0 Å apart. There, at one mean-value k-point, away from Γ, VASP relaxed 24 defect structures with PBEsol, and then, with r²SCAN+rVV10, each defect's best at each charge that it held. A relaxation stops, often at its first step in the second functional, once it is predicted to gain under 4 meV more in the first or 8 meV in the second, and that gain is counted. One that runs out of steps may have up to 50 meV left. The size correction (after Kumagai and Oba) uses a static permittivity of 5.6 to 17.0 by axis.", "A limit is the Fermi level at which the first of these native defects costs nothing, and says nothing of whether a dopant dissolves or is shallow.", "The remaining notes are on the crystal's structure and ground state.", "The gap in r²SCAN+rVV10 is typically 20 to 30% too narrow, by our tests."], "structure": {"cell": {"a": 3.661, "c": 5.965}, "sites": [["Sn", "1a", 0, 0, 0], ["S", "2d", "1/3", "2/3", 0.2455]], "relaxed_in": "r²SCAN+rVV10", "starting_structure": "a calculated one from the Materials Project"}, "values": {"host_band_gap_eV": 2.32, "p_type_limit_above_valence_band_eV": 0.57, "n_type_limit_below_conduction_band_eV": -0.64, "growth_for_these_limits": "the best for each doping"}, "ground_state": {"method": "r²SCAN+rVV10", "program": "our DFT code", "energy_above_hull_meV_per_atom": 0, "magnetic_order": "none"}, "notes_on_the_results": {"notes": ["Aligned by the mean electrostatic potential, HSE06's valence-band top lies 0.39 eV below r²SCAN+rVV10's, and its conduction-band bottom 0.19 eV above r²SCAN+rVV10's, whose gap is 1.74 eV with the supercell's settings. These values leave out spin–orbit coupling, which hardly changes the ground state's gap. The chemical potentials are bounded by the crystal's competing phases, calculated in our DFT code with r²SCAN+rVV10 at 0 K. Any lower form of its own formula is ignored.", "With r²SCAN+rVV10, VASP also relaxed the defects that come within 0.2 eV of setting a limit in a larger supercell, of 108 atoms whose images lie 14.0 Å apart, and corrected them likewise. That changed their energies by +0.87 eV for interstitial Sn (4+), +0.46 eV for interstitial Sn (3+, spin 1/2), +0.12 eV for interstitial Sn (2+), −0.02 eV for the S vacancy (2−) and −0.93 eV for the Sn vacancy (4−). The results include those changes, while the structures and the other defects' energies are the first cell's. The first cell alone gave a p-type limit of 0.78 eV and an n-type limit of −0.83 eV. In our tests, doubling the cell once more moved such defects' pinning levels by 0.03 eV on average, either way, and by 0.16 at most.", "p-type limit: 0.57 eV, counted from the valence-band top into the gap. With the Fermi level there, interstitial Sn (4+) costs nothing. This is in the growth that favours p-type doping most, with chemical potentials, counted from the elements at 0 K, of −1.56 eV for Sn and 0.00 eV for S, in equilibrium with elemental S.", "In that growth, with the Fermi level at the valence-band top, the formation energies, in the order in which the donors would pin it, are −2.26 eV for interstitial Sn (4+), −1.64 eV for interstitial Sn (3+, spin 1/2), −0.89 eV for interstitial Sn (2+), −0.51 eV for the S vacancy (2+) and 0.74 eV for the S vacancy (+, spin 1/2). Interstitial Sn (4+) has 6 S at 2.57 Å.", "n-type limit: −0.64 eV, counted from the conduction-band bottom into the gap, and so inside the band. Only with the Fermi level there would the Sn vacancy (4−) cost nothing. This is in the growth that favours n-type doping most, with chemical potentials, counted from the elements at 0 K, of −0.53 eV for Sn and −0.52 eV for S, in equilibrium with solid Sn₂S₃ from the Materials Project.", "In that growth, with the Fermi level at the conduction-band bottom, the formation energies, in the order in which the acceptors would pin it, are 2.57 eV for the Sn vacancy (4−), 1.56 eV for the S vacancy (2−), 2.22 eV for Sn on S (2−), 3.43 eV for the Sn vacancy (3−, spin 1/2), 2.92 eV for interstitial S (2−), 1.54 eV for the S vacancy (−, spin 1/2) and 2.26 eV for Sn on S (−, spin 1/2). Where a defect costs more at a greater charge, by these energies it never takes that charge with the Fermi level in the gap. Around the Sn vacancy (4−), its 6 nearest S (at first 2.57 Å away) move about 0.1 Å outwards.", "S on Sn (2+) and S on Sn (+) are left out, since each doesn't hold that charge here, and takes electrons from the valence band or from distant atoms. Interstitial S (−) is left out, since it doesn't hold that charge here, and gives electrons to the conduction band or to distant atoms. Whether a defect holds a charge was tested only in PBEsol or r²SCAN, so a state that is left out might be held with the Fermi level between r²SCAN's band edge and HSE06's. The n-type limit lies beyond r²SCAN's own band edge, so such a state could pin the Fermi level sooner. A hole or an electron in a wide orbital that is made of a band's own states is taken to move with that band's edge from r²SCAN to HSE06. The formation energies above include that change, which is 0.38 eV for interstitial S (2−)."]}, "run_times": {"this_property": ["Our DFT code, r²SCAN single point, 2 runs (3 atoms): 4 s (196 k-points) and 5 s (700 k-points) on 4 vCPUs (AMD EPYC).", "Our DFT code, r²SCAN single point with band energies, 4 runs (3 atoms): from 3 s (196 k-points, bands at 32 k-points) to 4 s (288 k-points, bands at 4 k-points) on 4 vCPUs (AMD EPYC), summing to 15 s.", "Our DFT code, HSE06 single point with band energies (3 atoms, 196 k-points, bands at 6 k-points): 25 s on 16 vCPUs (AMD EPYC).", "Our DFT code, r²SCAN DFPT Γ-point phonons, permittivity and Born charges with their ground state (3 atoms, 243 k-points, 243-point k-mesh for the density and further k-points of its own for the field's response): 14 s on 4 vCPUs (AMD EPYC).", "pydefect, finite-size charge corrections, 41 runs: 2 to 5 s each on 4 vCPUs, summing to 1.8 min.", "Its runs, timed or not, include those on the perfect crystal, and any on an element, but not those behind its hull of competing phases."]}}